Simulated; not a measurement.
{"formula": "BaLaPtTe3", "space_group": "Cmcm", "property": "relaxed structure and formation energy", "method": {"name": "r²SCAN+rVV10", "program": "our DFT code"}, "notes": ["A learned potential took the relaxation's first steps, and DFT finished it. No distortion of lower symmetry was looked for, except any that an order of spins or orbitals brings, so the crystal may be unstable against one.", "The values with spin–orbit coupling rest on a further run, with no atom moved. All the others leave it out. In our tests on six compounds, our DFT code and VASP differed by 0.01 eV per atom on average in the coupling's effect on the formation energy.", "The hull is built from a list of measured and predicted phases of these elements, in the same method. Most of those were relaxed by a learned potential and then loosely by DFT, which in a few left the potential's cell as it was.", "In our tests the cohesive energies of 22 transition metals missed by 0.4 eV per atom on average, and a compound carries its elements' errors in proportion.", "The states at the Fermi level are averaged over about 0.1 eV.", "A label such as Te1 counts that element's sites, in the structure's order.", "The formation energy is relative to bcc Ba, double hcp La, fcc Pt and trigonal Te.", "Our list of phases has no other structure of this formula, so none was compared."], "structure": {"cell": {"a": 4.4, "b": 15.097, "c": 11.698}, "sites": [["Ba", "4c", 0, 0.2519, 0.25], ["La", "4a", 0, 0, 0], ["Pt", "4c", 0, 0.5271, 0.25], ["Te", "4c", 0, 0.9276, 0.25], ["Te", "8f", 0, 0.3546, 0.5701]], "relaxed_in": "r²SCAN+rVV10", "before_relaxation": {"source": "a calculated one from the Alexandria database", "space_group": "Cmcm", "cell": {"a": 4.424, "b": 15.379, "c": 11.768}, "sites": [["Ba", "4c", 0, 0.2499, 0.25], ["La", "4a", 0, 0, 0], ["Pt", "4c", 0, 0.5273, 0.25], ["Te", "4c", 0, 0.9268, 0.25], ["Te", "8f", 0, 0.3565, 0.5697]]}}, "values": {"formation_energy_eV_per_atom": -1.453, "energy_above_hull_meV_per_atom": 121, "cohesive_energy_eV_per_atom": 4.8, "band_gap_eV": 0.0, "states_at_fermi_level_per_eV_per_atom": 0.5, "unenhanced_sommerfeld_coefficient_mJ_per_K2_per_mol_of_atoms": 1.17, "density_g_per_cm3": 7.3, "volume_Å3_per_atom": 32.38, "magnetic_order": "none", "formation_energy_with_spin_orbit_eV_per_atom": -1.435, "band_gap_with_spin_orbit_eV": 0.0, "states_at_fermi_level_with_spin_orbit_per_eV_per_atom": 0.5, "dimensions_of_bonding": 3, "is_polar": false, "nearest_neighbours_Å": {"Pt–Te": 2.66, "La–Te": 3.12, "Ba–Te": 3.44}, "neighbours": {"Ba": "8 Te (4 at 3.44, 2 at 3.45 and 2 at 4.05 Å) and 3 Pt (2 at 4.04 and 1 at 4.16 Å)", "La": "6 Te (2 at 3.12 and 4 at 3.21 Å) and 4 Pt at 3.68 Å [LaTe₆ octahedron, angles 86 to 94°]", "Pt": "4 Te (2 at 2.66 and 2 at 2.76 Å) and 4 La at 3.68 Å [PtTe₄ tetrahedron, angles 99 to 111°]", "Te1": "2 Pt at 2.66 Å (111° apart), 2 La at 3.12 Å and 2 Ba at 3.45 Å", "Te2": "1 Pt at 2.76 Å, 2 La at 3.21 Å and 3 Ba (2 at 3.44 and 1 at 4.05 Å)"}, "lowest_mixture_of_other_formulas": [{"formula": "BaLa2Te4", "space_group": "I-42d", "share_of_atoms": 0.524, "formation_energy_eV_per_atom": -1.958, "structure_is_by_analogy": true}, {"formula": "Pt3Te4", "space_group": "R-3m", "share_of_atoms": 0.191, "formation_energy_eV_per_atom": -0.408, "structure_is_from": "the Materials Project"}, {"formula": "BaTe", "space_group": "Fm-3m", "share_of_atoms": 0.184, "formation_energy_eV_per_atom": -2.114, "structure_is_from": "the Materials Project"}, {"formula": "LaPt5", "space_group": "P6/mmm", "share_of_atoms": 0.102, "formation_energy_eV_per_atom": -0.805, "structure_is_from": "the Materials Project"}], "energy_above_that_mixture_meV_per_atom": 121}, "notes_on_the_results": {"notes": ["Through its 8 Te, Ba shares faces with 2 Ba, edges with 4 Ba, 6 La and 3 Pt, and corners with 4 La and 4 Pt. Through its 6 Te, La shares edges with 6 Ba, 2 La and 4 Pt, and corners with 4 Ba and 2 La (La–Te–La 139°). Through its 4 Te, Pt shares edges with 3 Ba and 4 La, and corners with 4 Ba and 2 Pt (Pt–Te–Pt 111°).", "No lower state came from starting with parallel or opposed spins."], "on_the_method": {"known_error": "On compounds with a large volume per atom in our tests, it missed measured formation enthalpies by 0.06 eV per atom and volumes by 1.7% on average. Its competing phases and elements may have used any of our builds. Put on one zero, their energies agreed within 0.13 meV per atom in nine of ten, but about one magnetic run in fifty ended in another state."}}, "run_times": {"relaxation_and_ground_state": ["The learned potential PET-MAD, first guess at the structure, which DFT may not use (12 atoms): 11 s on 4 vCPUs (AMD EPYC).", "Our DFT code, r²SCAN+rVV10 single point, 2 runs (12 atoms): 23 s (96 k-points, light settings) and 31 s (24 k-points, spin-polarised) on 4 vCPUs (Intel Xeon).", "Our DFT code, r²SCAN+rVV10 single point, 9 runs: from 18 s (12 atoms, 96 k-points, spin-polarised, light settings) to 50 s (24 atoms, 48 k-points, spin-polarised, light settings) on 16 vCPUs (Intel Xeon), summing to 4.4 min.", "Our DFT code, r²SCAN+rVV10 relaxation (12 atoms, 120 k-points, 5 steps): 29 s on 16 vCPUs (Intel Xeon).", "Our DFT code, r²SCAN+rVV10 single point with band energies (12 atoms, 108 k-points, bands at 140 k-points): 50 s on 16 vCPUs (Intel Xeon).", "Our DFT code, r²SCAN+rVV10 single point with density of states (12 atoms, 81 k-points, 648-point k-mesh for the density of states): 18 s on 16 vCPUs (Intel Xeon).", "Our DFT code, r²SCAN+rVV10+SOC single point with density of states (12 atoms, 81 k-points, 648-point k-mesh for the density of states): 1.8 min on 16 vCPUs (Intel Xeon).", "Together these used 2.1 vCPU-hours."]}}